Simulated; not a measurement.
{"film": "phosphosilicate glass with one P to eight Si", "gas": "HF", "method": "Plane-wave PAW DFT in VASP 6.6.1, at Γ, in fixed periodic cells with one neutral molecule or atom of the gas. The learned potential PET-MAD-S 1.6, with D3, proposed the sites and paths, and chose the optimiser's steps. Any structure here was then relaxed on r²SCAN+rVV10's own forces, with a cutoff of 400 eV and VASP's standard PAW datasets for most non-metals. Those settings also gave the vibrations, and leave multiple bonds such as N₂'s about 1% too long. Energies are single points at those structures, with more accurate datasets and a cutoff of 600 eV, in r²SCAN+rVV10, rev-vdW-DF2, PBE0-D3(BJ) and r²SCAN. The last lacks long-range dispersion, and any of them may prefer another site or path than the first's. Spin is assumed to be absent. Energies have no zero-point or thermal term, unless they say so.", "cells": "The film is modelled by 5 periodic cells, with no surface, which were chosen from 12 for a low energy and a wide gap. Each was built from chosen groups, with no dangling bond, by Wooten, Winer and Weaire's bond switching on our own rough springs, at a chosen 2.2 g/cm³, so its chemistry is assumed, and a deposited film has more defects. The learned potential PET-MAD-S 1.6 then relaxed each, with or without a brief anneal, and kept whichever of 50 or more local disturbances lowered it, and r²SCAN+rVV10 relaxed it to zero stress. This case tried 5 of them, with their atoms relaxed again in VASP.", "check_against_measurements": "This case has no verdict of its own. r²SCAN+rVV10's medians, with zero-point energy, were compared with measurements by marks that were set beforehand. Plain, melt-quenched amorphous SiO₂ passes, against silica glass. For He, Ne, H₂, O₂, Ar and N₂ the barriers to diffusion are off by 0.11 eV (14%) on average, and the permeabilities, at 200 to 1,000 °C, by a factor of 5. With Kr too, the permeabilities' activation energies are off by 0.16 eV (19%). Ar's barriers are too high, and O₂'s and N₂'s too low. SiO₂ of ordinary density that was built by bond switching is too open: its permeabilities are about 30 times too high, and their activation energies just miss their mark of 25%. A looser set of four barriers to diffusion, whose real films may differ from these cells, is off by 44%, and misses its mark of 35%. He's in amorphous ZrSiO₄ is within 1%, and water's is too low by under 10% in SiO₂ and by about a quarter in porous SiCOH, but H₂'s in hydrogenated carbon is six times too high. Against membranes that probably have pores or defects, with no mark, the activation energies of He and H₂ in SiC:H are six to eight times too high, and in the most methylated SiCOH, He's is about 20% too high and CO₂'s a third of the measured one. So a deposited film may pass a gas far more easily than these cells do.", "known_errors": "These are of the barrier to permeation in r²SCAN+rVV10, with percentages of the values' mean size. A case's cells scatter by 0.42 eV (37%) on average, as a standard deviation, so a median of five is itself rough. In cells of 22 films, nearly all of light elements, eight k-points or single points in a second code (our DFT code) each moved it by under 0.01 eV (under 1%) on average. Relaxing at the final settings moved it by 0.02 eV (1%), mostly through one cell that fell by a fifth. In the learned potential, eight copies of the cell with one molecule lowered it by 0.04 eV (3%) on average, and by up to 0.12 eV, in the 20 that converged. A harder search from another seed gave the same value, to 0.03 eV, in 24 of 28 cells, a lower one in two, a higher one in one, and no path in one. ", "film_alone": {"atoms_in_a_cell": {"Si": 32, "P": 4, "O": 74}, "density_g_per_cm3": 2.31, "median_gap_at_Γ_eV": {"r²SCAN+rVV10": 5.77, "rev-vdW-DF2": 5.05, "PBE0-D3(BJ)": 7.79, "r²SCAN": 5.9}}, "definitions": "A cell's path is the lowest that was found on which the gas can go on without end, in any one direction, through the periodic film. A window is a narrow place between two voids, and a top is a maximum of the energy along a path. The barrier to permeation is the highest top's energy minus the free gas's, and is negative where the whole path lies below that. The barrier to diffusion is that top's energy minus the cell's lowest site's, for a gas that has come to equilibrium among the sites. The gas has to stay whole, with no new covalent bond, though it may bind to a metal's ion, and H₂O, NH₃, HF and H₂ to any cation. Nothing here includes pinholes, cracks, grain boundaries, pores wider than a cell or transport after a reaction, any of which can carry far more in a real film. The potential searched the windows, dropping any hop in which the gas reacts, and it alone shows that a path joins up. DFT converged those of its tops that could be the highest, and their rivals, and then relaxed to both sides of the highest. A ring is a loop of the film's bonds at that top. The gas is followed in straight lines from the top to the minima on both sides, and may cross the smallest ring well before or after the top, which counts only if that ring is still whole. A larger ring is also named if one was found around the gas at the top. A top's lowest vibration is taken for the one along the path, and is left out. The gas's vibrations are harmonic, with the film held. One whose force constant is negative or under 0.05 eV/Å² is listed as soft, and is raised to that wherever it's used. The film's strain energy is that of its atoms as they stand, with the gas taken away, minus the relaxed film's. Two of the film's atoms count as bonded up to 0.33 Å beyond their covalent radii's sum, but not a metal to a metal, Si or Ge, nor two cations that only share an edge. A bond is listed as broken or made only if their distance also changes by more than 0.5 Å.", "cells_with_a_value": 5, "doubts": ["Some of these results are doubtful; see the notes after them."], "median_barrier_to_permeation_eV": {"r²SCAN+rVV10": -0.11, "rev-vdW-DF2": 0.03, "PBE0-D3(BJ)": 0.11, "r²SCAN": 0.07}, "methods_with_dispersion_agree_on_that": {"on_the_sign": false, "spread_eV": 0.22, "as_a_percent_of_r²SCAN+rVV10's": 200}, "median_barrier_to_diffusion_eV": {"r²SCAN+rVV10": 0.69, "rev-vdW-DF2": 0.69, "PBE0-D3(BJ)": 0.78, "r²SCAN": 0.71}, "r²SCAN+rVV10's_medians_with_the_gas's_zero-point_energy_eV": {"permeation": -0.04, "diffusion": 0.68}, "rough_permeability": {"about": "By transition-state theory at each cell's highest top alone: (kT/h) × (q_top/q_gas) × exp(−E/kT) × L²/(3V) ÷ RT. E is the barrier to permeation with no zero-point energy, L the path's repeat and V the cell's volume. q_top is the partition function of the gas's vibrations there, less the lowest, and q_gas the free ideal gas's in a unit volume, both from the bottoms of their wells. Every method takes r²SCAN+rVV10's vibrations. For a dilute gas, the flux through a film is this times the difference in pressure, divided by the thickness. It leaves out other paths and tops, tunnelling, the film's own motion and any change in the film on heating. It's therefore uncertain by a power of ten at best, and by many where the barrier is high, the film is cold or the cells differ. At 25 °C the median cell's lowest site would be half full at about 1e-1 Pa, above which the gas isn't dilute and this may not hold.", "median_log10_of_mol_per_m_s_Pa": {"25 °C": {"r²SCAN+rVV10": -13.8, "rev-vdW-DF2": -15.9, "PBE0-D3(BJ)": -17.4, "r²SCAN": -16.6}, "200 °C": {"r²SCAN+rVV10": -14.2, "rev-vdW-DF2": -15.4, "PBE0-D3(BJ)": -16.3, "r²SCAN": -15.8}, "400 °C": {"r²SCAN+rVV10": -14.3, "rev-vdW-DF2": -15.1, "PBE0-D3(BJ)": -15.7, "r²SCAN": -15.5}, "900 °C": {"r²SCAN+rVV10": -14.4, "rev-vdW-DF2": -14.8, "PBE0-D3(BJ)": -15.0, "r²SCAN": -15.0}}, "r²SCAN+rVV10's_in_each_cell": {"25 °C": [-13.5, -16.2, -17.5, -13.8, -10.9], "200 °C": [-13.9, -15.9, -16.6, -14.2, -12.4], "400 °C": [-14.0, -15.7, -16.1, -14.3, -13.1], "900 °C": [-14.1, -15.4, -15.5, -14.4, -13.8]}}, "by_cell": {"cell 1": {"search": "The potential tried 71 windows and relaxed 33 hops among 58 sites, in 24,430 force calls. The path repeats after 12.1 Å. DFT was run at 5 of its 8 tops, and at 1 of rival paths. It found a dip beside the highest, and so searched on beyond that.", "highest_top": {"energy_above_the_free_gas_eV": {"r²SCAN+rVV10": -0.11, "rev-vdW-DF2": 0.03, "PBE0-D3(BJ)": 0.11, "r²SCAN": 0.07}, "r²SCAN+rVV10": {"it_is": "a converged saddle", "zero-point_energy_above_the_free_gas's_eV": 0.06, "gas's_wavenumbers_per_cm": [140, 200, 260, 690, 3790], "gas's_bonds_Å": [0.944], "nearest_contacts_Å": "H···O 1.96, H···O 2.39, H···O 2.48, F···O 2.62, F···O 2.65, F···O 2.72", "gas's_Bader_charge": -0.03, "from_its_centre_to_the_untouched_film's_nearest_atom_Å": 2.12, "film's_largest_move_Å": "O 0.49", "film's_strain_energy_eV": 0.26, "film's_bonds_changed": "none", "gas's_atoms_from_its_centre_Å": "F -0.03 0.03 0.02; H 0.52 -0.63 -0.37", "film's_atoms_within_4_Å_of_that_centre": "O -1.26 -1.60 -1.62; O 1.00 -0.29 2.44; O -1.32 2.29 0.34; O 1.59 1.90 1.15; O 2.12 -0.89 -1.47; P 0.99 1.26 2.30; O -1.88 0.91 -1.88; P -1.28 -0.42 -2.48; O 0.36 -2.51 1.25; Si -0.02 -1.58 2.50; Si -1.37 2.34 -1.28; O 0.14 0.00 -3.01; O -0.53 1.61 2.59; O -1.57 -1.18 2.44; O 0.09 2.64 -1.88; P -1.80 2.17 1.80; Si 1.73 -0.40 -2.97; O -2.81 1.00 1.82; Si -3.03 -0.58 2.16; Si 3.34 -1.74 -0.80; Si 1.40 -3.63 0.76; O 2.69 -2.95 0.04"}}, "barrier_to_diffusion_eV": {"r²SCAN+rVV10": 0.69, "rev-vdW-DF2": 0.69, "PBE0-D3(BJ)": 0.78, "r²SCAN": 0.71}, "the_step_across_that_top_in_r²SCAN+rVV10": {"gas's_move_Å": 1.2, "film's_largest_move_Å": 0.4, "top_above_the_minima_on_its_two_sides,_at_the_relaxations'_settings_eV": [0.61, 0.04]}}, "cell 2": {"search": "The potential tried 74 windows and relaxed 41 hops among 62 sites, in 29,563 force calls. The path repeats after 11.4 Å. DFT was run at 2 of its 8 tops, and at 3 of rival paths.", "highest_top": {"energy_above_the_free_gas_eV": {"r²SCAN+rVV10": 0.0, "rev-vdW-DF2": 0.17, "PBE0-D3(BJ)": 0.13, "r²SCAN": 0.16}, "r²SCAN+rVV10": {"it_is": "a converged saddle", "zero-point_energy_above_the_free_gas's_eV": 0.08, "gas's_wavenumbers_per_cm": [220, 290, 620, 940, 3360], "gas's_bonds_Å": [0.96], "nearest_contacts_Å": "H···O 1.51, F···O 2.49, F···O 2.52, H···Si 2.58, H···Si 2.62, F···O 2.74", "gas's_Bader_charge": -0.05, "from_its_centre_to_the_untouched_film's_nearest_atom_Å": 2.24, "film's_largest_move_Å": "O 0.34", "film's_strain_energy_eV": 0.25, "film's_bonds_changed": "none", "gas's_atoms_from_its_centre_Å": "F 0.03 -0.02 -0.03; H -0.50 0.45 0.62", "film's_atoms_within_4_Å_of_that_centre": "O -1.11 1.30 1.70; O 0.07 -2.39 -0.82; O 1.46 1.85 -0.91; O -2.36 -1.29 -0.52; Si 2.26 1.57 0.46; Si -1.32 -1.99 -1.54; O 2.75 0.06 0.79; O 1.41 2.11 1.71; O -1.12 -1.01 -2.83; Si 0.05 2.05 2.57; Si -2.72 1.06 1.88; Si -3.41 -0.10 -0.80; O -3.35 0.99 0.40; Si 1.30 -3.18 -1.44; O -3.07 0.62 -2.21; O 2.72 -2.49 -1.08; Si 1.98 2.36 -2.35; O -2.86 -0.35 2.61; O 1.26 1.41 -3.46"}}, "barrier_to_diffusion_eV": {"r²SCAN+rVV10": 0.8, "rev-vdW-DF2": 0.84, "PBE0-D3(BJ)": 0.82, "r²SCAN": 0.81}, "the_step_across_that_top_in_r²SCAN+rVV10": {"gas's_move_Å": 5.3, "film's_largest_move_Å": 0.2, "smallest_ring_found_that_the_gas_passes_through": "Si₆PO₇", "larger_ring_found_around_the_gas_at_the_top": "Si₈PO₉", "top_above_the_minima_on_its_two_sides,_at_the_relaxations'_settings_eV": [0.61, 0.34]}}, "cell 3": {"search": "The potential tried 74 windows and relaxed 70 hops among 67 sites, in 42,214 force calls. The path repeats after 11.5 Å. DFT was run at 4 of its 9 tops, and at 4 of rival paths.", "highest_top": {"energy_above_the_free_gas_eV": {"r²SCAN+rVV10": 0.09, "rev-vdW-DF2": 0.17, "PBE0-D3(BJ)": 0.23, "r²SCAN": 0.24}, "r²SCAN+rVV10": {"it_is": "a converged saddle", "zero-point_energy_above_the_free_gas's_eV": 0.08, "gas's_wavenumbers_per_cm": [180, 230, 540, 870, 3570], "gas's_bonds_Å": [0.951], "nearest_contacts_Å": "H···O 1.66, H···Si 2.41, H···O 2.58, F···O 2.63, F···O 2.66, F···O 2.72", "gas's_Bader_charge": -0.04, "from_its_centre_to_the_untouched_film's_nearest_atom_Å": 2.18, "film's_largest_move_Å": "O 0.52", "film's_strain_energy_eV": 0.25, "film's_bonds_changed": "none", "gas's_atoms_from_its_centre_Å": "F 0.04 -0.01 0.02; H -0.78 0.25 -0.38", "film's_atoms_within_4_Å_of_that_centre": "O -2.41 0.54 -0.49; O 1.93 0.29 -1.77; O 0.67 2.47 -0.70; O -1.97 -1.77 0.69; O 0.53 -2.48 1.05; Si 1.16 1.67 -2.00; Si -2.76 -0.38 0.85; O -2.35 0.57 2.12; O -0.18 1.38 -2.90; Si -1.02 -2.98 1.16; O 0.90 -1.99 -2.60; Si -2.84 2.12 -0.62; Si 2.22 -1.06 -2.61; O -2.47 2.80 0.80; O -1.95 2.77 -1.82"}}, "barrier_to_diffusion_eV": {"r²SCAN+rVV10": 0.81, "rev-vdW-DF2": 0.73, "PBE0-D3(BJ)": 0.84, "r²SCAN": 0.82}, "the_step_across_that_top_in_r²SCAN+rVV10": {"gas's_move_Å": 4.1, "film's_largest_move_Å": 0.2, "smallest_ring_found_that_the_gas_passes_through": "Si₆P₂O₈", "top_above_the_minima_on_its_two_sides,_at_the_relaxations'_settings_eV": [0.28, 0.45]}}, "cell 4": {"search": "The potential tried 73 windows and relaxed 36 hops among 66 sites, in 24,960 force calls. The path repeats after 11.9 Å. DFT was run at 5 of its 8 tops, and at 2 of rival paths.", "highest_top": {"energy_above_the_free_gas_eV": {"r²SCAN+rVV10": -0.12, "rev-vdW-DF2": -0.02, "PBE0-D3(BJ)": 0.01, "r²SCAN": 0.03}, "r²SCAN+rVV10": {"it_is": "a converged saddle", "zero-point_energy_above_the_free_gas's_eV": 0.08, "gas's_wavenumbers_per_cm": [110, 260, 580, 700, 3670], "gas's_bonds_Å": [0.946], "nearest_contacts_Å": "H···O 1.70, H···O 2.37, F···O 2.48, H···Si 2.52, H···O 2.60, H···Si 2.65", "gas's_Bader_charge": -0.04, "from_its_centre_to_the_untouched_film's_nearest_atom_Å": 2.3, "film's_largest_move_Å": "O 0.31", "film's_strain_energy_eV": 0.16, "film's_bonds_changed": "none", "gas's_atoms_from_its_centre_Å": "F -0.03 0.04 -0.01; H 0.53 -0.69 0.21", "film's_atoms_within_4_Å_of_that_centre": "O -2.35 0.84 0.36; O 1.69 -1.91 -0.01; O 2.64 0.40 0.22; Si 2.29 1.96 0.39; O 1.61 2.41 -1.01; Si 2.92 -0.98 -0.55; O -0.54 -3.06 0.41; O -1.14 1.24 2.73; O 1.33 2.47 1.60; O -1.32 -1.73 -2.54; Si -2.37 1.61 1.77; Si 0.88 -3.27 -0.34; O -1.17 -2.05 2.57; O -0.75 3.44 -0.59; Si -3.54 0.34 -0.58; O -3.08 0.20 -2.11; O 2.90 -0.97 -2.16; Si 0.58 3.52 -1.56; O 0.60 -3.39 -1.91"}}, "barrier_to_diffusion_eV": {"r²SCAN+rVV10": 0.62, "rev-vdW-DF2": 0.56, "PBE0-D3(BJ)": 0.62, "r²SCAN": 0.62}, "the_step_across_that_top_in_r²SCAN+rVV10": {"gas's_move_Å": 3.8, "film's_largest_move_Å": 0.3, "smallest_ring_found_that_the_gas_passes_through": "Si₆PO₇", "larger_ring_found_around_the_gas_at_the_top": "Si₇P₂O₉", "top_above_the_minima_on_its_two_sides,_at_the_relaxations'_settings_eV": [0.37, 0.13]}}, "cell 5": {"search": "The potential tried 71 windows and relaxed 53 hops among 71 sites, in 26,946 force calls. The path repeats after 11.6 Å. DFT was run at 6 of its 8 tops, and at 0 of rival paths.", "highest_top": {"energy_above_the_free_gas_eV": {"r²SCAN+rVV10": -0.3, "rev-vdW-DF2": -0.18, "PBE0-D3(BJ)": -0.15, "r²SCAN": -0.14}, "r²SCAN+rVV10": {"it_is": "a converged saddle", "zero-point_energy_above_the_free_gas's_eV": 0.08, "gas's_wavenumbers_per_cm": [180, 210, 590, 640, 3700], "gas's_bonds_Å": [0.946], "nearest_contacts_Å": "H···O 1.80, H···O 2.41, H···Si 2.59, H···O 2.61, F···O 2.77, F···O 2.81", "gas's_Bader_charge": -0.04, "from_its_centre_to_the_untouched_film's_nearest_atom_Å": 2.52, "film's_largest_move_Å": "O 0.22", "film's_strain_energy_eV": 0.1, "film's_bonds_changed": "none", "gas's_atoms_from_its_centre_Å": "F -0.02 -0.02 -0.04; H 0.35 0.38 0.74", "film's_atoms_within_4_Å_of_that_centre": "O 0.24 0.64 2.52; O 1.29 2.30 -0.37; O -0.08 -1.89 1.98; O 0.30 1.00 -2.59; O -0.80 -2.67 -0.52; O -1.47 -1.05 -2.41; Si -0.62 -0.70 2.89; Si 1.40 2.01 -1.97; Si -0.22 -0.41 -3.20; Si -0.38 -3.11 0.97; O -2.19 -0.41 2.60; O 1.02 -1.43 -3.08; Si -1.65 -2.56 -1.88; Si 0.61 3.51 0.49; O 0.42 3.10 2.02; Si -0.06 2.11 3.17; O -0.89 3.77 -0.13; O 2.31 -2.88 -1.21"}}, "barrier_to_diffusion_eV": {"r²SCAN+rVV10": 0.52, "rev-vdW-DF2": 0.5, "PBE0-D3(BJ)": 0.53, "r²SCAN": 0.51}, "the_step_across_that_top_in_r²SCAN+rVV10": {"gas's_move_Å": 2.7, "film's_largest_move_Å": 0.1, "smallest_ring_found_that_the_gas_passes_through": "Si₇O₇", "top_above_the_minima_on_its_two_sides,_at_the_relaxations'_settings_eV": [0.08, 0.18]}}}, "notes_on_the_results": {"doubts": ["In cell 1, r²SCAN+rVV10 failed at 1 of the proposed tops, which the path then had to avoid, so it may be too high."]}, "run_times": ["r²SCAN+rVV10 relaxation and vibrations of the free gas, in VASP (2 atoms): 341 s on 16 vCPUs (Intel Xeon).", "single points in r²SCAN+rVV10, then rev-vdW-DF2, then r²SCAN, then PBE0-D3(BJ), in VASP, 16 runs (2 to 112 atoms): 238 to 1,768 s each on 16 vCPUs (AMD EPYC, Intel Xeon).", "r²SCAN+rVV10 relaxation of the film alone, in VASP, 7 runs (110 atoms): 235 to 444 s each on 16 vCPUs (AMD EPYC, Intel Xeon).", "the search for sites and paths with the learned potential PET-MAD-S 1.6, 5 runs (112 atoms): 2,139 to 8,493 s each on 16 vCPUs (AMD EPYC, Intel Xeon).", "r²SCAN+rVV10 relaxation of the gas at a site, in VASP, 20 runs (112 atoms): 186 to 1,117 s each on 16 vCPUs (AMD EPYC, Intel Xeon).", "r²SCAN+rVV10 search for the saddle at a top, in VASP, 33 runs (112 atoms): 349 to 3,231 s each on 16 vCPUs (AMD EPYC, Intel Xeon).", "r²SCAN+rVV10 relaxations from both sides of the highest top, in VASP, 5 runs (112 atoms): 775 to 1,586 s each on 16 vCPUs (AMD EPYC).", "single points in r²SCAN+rVV10, in VASP, 10 runs (110 atoms): 208 to 301 s each on 16 vCPUs (AMD EPYC, Intel Xeon).", "r²SCAN+rVV10 vibrations of the gas in the held film, in VASP, 10 runs (112 atoms): 657 to 1,112 s each on 16 vCPUs (AMD EPYC, Intel Xeon)."]}